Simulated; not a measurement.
{"series": "Ions by the loss of Cl from HfClₙ(OMe), in the gas", "what_changes": "the number of Cl ligands, n", "about": "These values are gathered from the members' own records, and the series may have further members that aren't given here. A pair of members is compared in the methods that have both. The methods disagree on it if two put it in opposite orders, each by more than any stated margin, and it's otherwise too close to tell if one is within that margin. Signs are counted likewise. A percentage is null where the mean size is within the margin. Agreement between methods doesn't show that they're right.", "quantities": [{"quantity": "the threshold at 0 K of dissociative attachment, with the electron on what is lost, in eV", "methods_and_checks": ["A threshold is the least energy that an electron has to bring for the parts at rest, with no barrier or resonance calculated, and a negative one means that the step gives out energy. Single points in PySCF, in a triple-zeta basis with diffuse functions (quadruple zeta for CCSD(T)), on ωB97X-D3(BJ) structures, with a shared spin–orbit shift and, unless the value is vertical, zero-point energy. A member may never have been made. Each ion has the lowest form that any start reached. Other isomers weren't searched for, and may lie lower. Thresholds of attachment aren't checked against measurements."], "members": [{"member": "e⁻ + HfCl(OMe) → Hf(OMe) + Cl⁻", "ωB97M-V": 1.66, "PBE0-D3(BJ)": 1.6, "r²SCAN-D4": 1.7, "B2GP-PLYP-D3(BJ)": 1.78, "CCSD(T)": 1.71}, {"member": "e⁻ + HfCl2(OMe) → HfCl(OMe) + Cl⁻", "ωB97M-V": 1.44, "PBE0-D3(BJ)": 1.76, "r²SCAN-D4": 1.87, "B2GP-PLYP-D3(BJ)": 1.59, "CCSD(T)": 1.46}, {"member": "e⁻ + HfCl3(OMe) → HfCl2(OMe) + Cl⁻", "ωB97M-V": 1.72, "PBE0-D3(BJ)": 1.72, "r²SCAN-D4": 1.72, "B2GP-PLYP-D3(BJ)": 1.81, "CCSD(T)": 1.75}], "agreement": {"margin": 0.05, "all methods": {"on_each_member's_sign": {"agree": 3, "disagree": 0}, "on_each_pair's_order": {"agree": 0, "disagree": 2, "too_close_to_tell": 1}}, "PBE0-D3(BJ) against ωB97M-V": {"on_each_member's_sign": {"agree": 3, "disagree": 0}, "on_each_pair's_order": {"agree": 1, "disagree": 1, "too_close_to_tell": 1}, "mean_difference": 0.0867, "mean_absolute_difference_as_percent_of_the_mean_size": 7.9, "mean_absolute_difference_in_changes_between_members_as_percent_of_their_mean_size": 135.7}, "r²SCAN-D4 against ωB97M-V": {"on_each_member's_sign": {"agree": 3, "disagree": 0}, "on_each_pair's_order": {"agree": 0, "disagree": 2, "too_close_to_tell": 1}, "mean_difference": 0.157, "mean_absolute_difference_as_percent_of_the_mean_size": 9.8, "mean_absolute_difference_in_changes_between_members_as_percent_of_their_mean_size": 153.6}, "B2GP-PLYP-D3(BJ) against ωB97M-V": {"on_each_member's_sign": {"agree": 3, "disagree": 0}, "on_each_pair's_order": {"agree": 2, "disagree": 0, "too_close_to_tell": 1}, "mean_difference": 0.12, "mean_absolute_difference_as_percent_of_the_mean_size": 7.5, "mean_absolute_difference_in_changes_between_members_as_percent_of_their_mean_size": 21.4}, "CCSD(T) against ωB97M-V": {"on_each_member's_sign": {"agree": 3, "disagree": 0}, "on_each_pair's_order": {"agree": 2, "disagree": 0, "too_close_to_tell": 1}, "mean_difference": 0.0333, "mean_absolute_difference_as_percent_of_the_mean_size": 2.1, "mean_absolute_difference_in_changes_between_members_as_percent_of_their_mean_size": 10.7}}}, {"quantity": "the threshold at 0 K of dissociative ionisation, in eV", "methods_and_checks": ["A threshold is the least energy that an electron has to bring for the parts at rest, with no barrier or resonance calculated, and a negative one means that the step gives out energy. Single points in PySCF, in a triple-zeta basis with diffuse functions (quadruple zeta for CCSD(T)), on ωB97X-D3(BJ) structures, with a shared spin–orbit shift and, unless the value is vertical, zero-point energy. A member may never have been made. Each ion has the lowest form that any start reached. Other isomers weren't searched for, and may lie lower. The check that follows covers only the members that are marked as within it. On 16 measured thresholds of dissociative ionisation (of halomethanes, three hydrides and three carbonyls), ωB97M-V is off by a mean of 0.25 eV (2.1%), which passes the limit of 3% that was set beforehand, as do its trends."], "members": [{"member": "e⁻ + HfCl(OMe) → Hf(OMe)⁺ + Cl + 2 e⁻", "note": "In the reference determinant of CCSD(T), Hf(OMe)⁺ is a mixture of spins (⟨S²⟩ is 0.44, against 0.00 for a pure singlet), which makes CCSD(T) less sure.", "ωB97M-V": 11.35, "PBE0-D3(BJ)": 11.25, "r²SCAN-D4": 11.37, "B2GP-PLYP-D3(BJ)": 11.32, "CCSD(T)": 11.38}, {"member": "e⁻ + HfCl2(OMe) → HfCl(OMe)⁺ + Cl + 2 e⁻", "ωB97M-V": 12.0, "PBE0-D3(BJ)": 11.91, "r²SCAN-D4": 12.03, "B2GP-PLYP-D3(BJ)": 11.92, "CCSD(T)": 11.99}, {"member": "e⁻ + HfCl3(OMe) → HfCl2(OMe)⁺ + Cl + 2 e⁻", "ωB97M-V": 12.42, "PBE0-D3(BJ)": 12.34, "r²SCAN-D4": 12.42, "B2GP-PLYP-D3(BJ)": 12.41, "CCSD(T)": 12.41}], "agreement": {"margin": 0.05, "all methods": {"on_each_member's_sign": {"agree": 3, "disagree": 0}, "on_each_pair's_order": {"agree": 3, "disagree": 0}}, "PBE0-D3(BJ) against ωB97M-V": {"on_each_member's_sign": {"agree": 3, "disagree": 0}, "on_each_pair's_order": {"agree": 3, "disagree": 0}, "mean_difference": -0.09, "mean_absolute_difference_as_percent_of_the_mean_size": 0.8, "mean_absolute_difference_in_changes_between_members_as_percent_of_their_mean_size": 1.9}, "r²SCAN-D4 against ωB97M-V": {"on_each_member's_sign": {"agree": 3, "disagree": 0}, "on_each_pair's_order": {"agree": 3, "disagree": 0}, "mean_difference": 0.0167, "mean_absolute_difference_as_percent_of_the_mean_size": 0.1, "mean_absolute_difference_in_changes_between_members_as_percent_of_their_mean_size": 2.8}, "B2GP-PLYP-D3(BJ) against ωB97M-V": {"on_each_member's_sign": {"agree": 3, "disagree": 0}, "on_each_pair's_order": {"agree": 3, "disagree": 0}, "mean_difference": -0.04, "mean_absolute_difference_as_percent_of_the_mean_size": 0.3, "mean_absolute_difference_in_changes_between_members_as_percent_of_their_mean_size": 6.5}, "CCSD(T) against ωB97M-V": {"on_each_member's_sign": {"agree": 3, "disagree": 0}, "on_each_pair's_order": {"agree": 3, "disagree": 0}, "mean_difference": 0.00333, "mean_absolute_difference_as_percent_of_the_mean_size": 0.1, "mean_absolute_difference_in_changes_between_members_as_percent_of_their_mean_size": 3.7}}}, {"quantity": "the threshold at 0 K of dissociative attachment, with the electron on what remains, in eV", "methods_and_checks": ["A threshold is the least energy that an electron has to bring for the parts at rest, with no barrier or resonance calculated, and a negative one means that the step gives out energy. Single points in PySCF, in a triple-zeta basis with diffuse functions (quadruple zeta for CCSD(T)), on ωB97X-D3(BJ) structures, with a shared spin–orbit shift and, unless the value is vertical, zero-point energy. A member may never have been made. Each ion has the lowest form that any start reached. Other isomers weren't searched for, and may lie lower. Thresholds of attachment aren't checked against measurements."], "members": [{"member": "e⁻ + HfCl2(OMe) → HfCl(OMe)⁻ + Cl", "ωB97M-V": 4.36, "PBE0-D3(BJ)": 4.46, "r²SCAN-D4": 4.66, "B2GP-PLYP-D3(BJ)": 4.42, "CCSD(T)": 4.3}, {"member": "e⁻ + HfCl3(OMe) → HfCl2(OMe)⁻ + Cl", "ωB97M-V": 4.36, "PBE0-D3(BJ)": 4.4, "r²SCAN-D4": 4.54, "B2GP-PLYP-D3(BJ)": 4.37, "CCSD(T)": 4.2}], "agreement": {"margin": 0.05, "all methods": {"on_each_member's_sign": {"agree": 2, "disagree": 0}, "on_each_pair's_order": {"agree": 0, "disagree": 0, "too_close_to_tell": 1}}, "PBE0-D3(BJ) against ωB97M-V": {"on_each_member's_sign": {"agree": 2, "disagree": 0}, "on_each_pair's_order": {"agree": 0, "disagree": 0, "too_close_to_tell": 1}, "mean_difference": 0.07, "mean_absolute_difference_as_percent_of_the_mean_size": 1.6, "mean_absolute_difference_in_changes_between_members_as_percent_of_their_mean_size": null}, "r²SCAN-D4 against ωB97M-V": {"on_each_member's_sign": {"agree": 2, "disagree": 0}, "on_each_pair's_order": {"agree": 0, "disagree": 0, "too_close_to_tell": 1}, "mean_difference": 0.24, "mean_absolute_difference_as_percent_of_the_mean_size": 5.5, "mean_absolute_difference_in_changes_between_members_as_percent_of_their_mean_size": null}, "B2GP-PLYP-D3(BJ) against ωB97M-V": {"on_each_member's_sign": {"agree": 2, "disagree": 0}, "on_each_pair's_order": {"agree": 0, "disagree": 0, "too_close_to_tell": 1}, "mean_difference": 0.035, "mean_absolute_difference_as_percent_of_the_mean_size": 0.8, "mean_absolute_difference_in_changes_between_members_as_percent_of_their_mean_size": null}, "CCSD(T) against ωB97M-V": {"on_each_member's_sign": {"agree": 2, "disagree": 0}, "on_each_pair's_order": {"agree": 0, "disagree": 0, "too_close_to_tell": 1}, "mean_difference": -0.11, "mean_absolute_difference_as_percent_of_the_mean_size": 2.5, "mean_absolute_difference_in_changes_between_members_as_percent_of_their_mean_size": null}}}]}